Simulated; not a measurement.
{"material": "amorphous SiO₂/largely crystalline HfO₂ with an oxide layer of 75% Al and 25% Zr", "family": "dipole layers between amorphous silica and largely crystalline hafnia", "design": {"dopant": "Al", "codopant": "Zr", "share": 25}, "added_cations_1e14_per_cm2": {"Al": 5.44, "Zr": 1.81}, "method": "Learned potentials made this structure. NEP89 quenched the two films, and PET-MAD relaxed them, and then, with every mass set to 25 u, melted the middle of the stack at 5000 K, held it at 3200 K for 4.5 ps, cooled it to 1400 K in 9 ps and then to 100 K, and relaxed it. r²SCAN at 500 eV (PAW, Γ point, dipole correction) then relaxed it for up to 12 steps, towards 0.12 eV/Å. Atoms tagged 0 stayed where the potentials put them, and those tagged 2 moved as one body. The undoped stacks' and crystalline oxides' values were calculated beforehand in the DFT code, with the same PAW files. A threshold shift is the vacuum step of a blank, which is the same stack with a layer of HfO₂, less this stack's.", "check_against_measurements": "This method missed its check: for six elements, differences between mean shifts were 0.32 V off, where 0.25 was allowed and predicting no change gives 0.44. That supports a large change's direction, and not its size. The other quantities are unchecked. Measured with Al alone, in other stacks: +40 mV for each 10¹⁴/cm² (Suarez-Segovia et al., IEEE Electron Device Letters), and +0.12 V for 0.56 nm of its oxide (Zheng et al., IEEE Transactions on Electron Devices, 2022). No measured shift was compared for Zr.", "limits": "There is no silicon channel, gate metal or fixed charge, and the layer was put at the interface by hand. The potentials have no explicit long-range electrostatics. PET-MAD's energies favour large dipoles more than r²SCAN's do, so it probably exaggerates differences between layers. The slab's free faces can set its gap. The melt's height is fixed by an assumed volume for each oxide, which the added thickness mostly repeats.", "note": "This is one small glass. Its step scatters from glass to glass by 0.6 to 1.2 V, depending on the layer, so only the mean of many is a prediction. A state's shares are as the DFT code divides it among the atoms, and another division would give other shares.", "zero_of_the_shifts": "The blank only adds HfO₂ to HfO₂, which should shift nothing, yet its vacuum step lies 0.26 ± 0.05 V from that of the stack with no layer, for an unknown cause. So the zero of these shifts is unsure by about that much, and those from the blank were mostly more negative than the measured ones.", "threshold_shift_of_all_cells_V": {"mean": 0.137, "standard_error": 0.077, "cells": 126, "mean_from_the_stack_with_no_layer": 0.397}, "r2SCAN": {"vacuum_step_hafnia_less_silica_eV": -0.753, "slab_gap_eV": 3.945, "highest_filled_state_shares": {"Si": 0.0, "O": 0.94, "Hf": 0.01, "Zr": 0.0, "Al": 0.04}, "lowest_empty_state_shares": {"Si": 0.0, "O": 0.38, "Hf": 0.51, "Zr": 0.11, "Al": 0.01}, "threshold_shift_V": -1.099, "largest_force_left_eV_per_angstrom": 0.113, "dopants": {"Al": {"effective_coordination_number": 3.97, "oxygen_bond_angstrom": 1.783, "share_of_its_oxygens_on_Si": 0.3, "share_of_its_oxygens_on_Hf": 0.55}, "Zr": {"effective_coordination_number": 5.54, "oxygen_bond_angstrom": 2.09, "share_of_its_oxygens_on_Si": 0.18, "share_of_its_oxygens_on_Hf": 0.55}}, "Si_O_Si_bridges": 45, "oxygens_on_one_Si": 7, "O_O_bonds": 0}, "structure_from_the_learned_potentials": {"cell_angstrom": [10.5, 10.5, 28.0], "elements": "Si Si Si O O O O O Si O O O O O O O O O Si O Si O O O Si O O O O O Si O Si O O Si Si O Si Si Si O O O Si O O O Si O O Si O Si Si O O O O O O O O Si O O O Si Si O Si Si Hf O O Hf Hf O Hf O O O O O O Hf O Hf O Hf Hf O O Hf Hf O O O O Hf O O Hf O O O O Hf Hf Hf O Hf O O O O O Hf O O O O O Hf O Hf Hf O Hf O O O Hf O Hf O O O O O Hf O O O Zr O O Al O O Al O Al Al O O Al O Al O O O Zr O O", "tags": "101000110010010110110100101010110101100011110110011011010001100101011000122122212221121222221212122211121121112211112121112121221111222221211121111111111111111111111", "positions_angstrom": [[4.75, 8.394, 11.094], [5.356, 6.507, 5.664], [5.423, 1.832, 8.983], [4.18, 5.397, 5.503], [1.628, 4.806, 5.432], [1.114, 8.47, 7.598], [5.014, 3.006, 9.975], [4.827, 4.664, 12.133], [8.049, 5.33, 5.876], [6.78, 2.412, 8.329], [9.387, 1.01, 12.91], [6.089, 2.103, 5.812], [2.906, 4.525, 7.727], [3.084, 2.706, 11.745], [0.042, 10.028, 5.799], [9.002, 2.985, 11.156], [4.84, 7.359, 12.34], [6.75, 5.894, 5.071], [2.658, 5.659, 8.932], [5.706, 9.543, 11.955], [1.043, 8.726, 6.006], [5.404, 7.956, 9.678], [2.514, 9.02, 5.447], [9.442, 9.755, 8.132], [0.772, 1.614, 9.251], [4.476, 9.098, 7.35], [3.356, 9.106, 10.75], [7.927, 3.803, 6.384], [1.941, 0.298, 12.078], [8.487, 1.21, 6.581], [10.071, 3.982, 10.439], [2.161, 0.81, 9.557], [0.017, 8.71, 8.756], [2.636, 6.343, 12.158], [3.513, 2.834, 5.79], [2.473, 1.646, 12.798], [9.108, 1.38, 11.379], [0.571, 7.324, 5.346], [4.574, 1.642, 6.163], [4.758, 7.742, 8.184], [4.088, 3.771, 11.018], [10.225, 0.938, 10.302], [5.512, 0.521, 9.928], [5.828, 1.673, 12.395], [0.358, 5.767, 5.784], [0.694, 3.192, 9.539], [0.844, 9.113, 10.104], [5.62, 6.753, 7.247], [9.351, 6.058, 8.31], [1.371, 6.236, 9.823], [9.179, 4.933, 9.467], [4.083, 9.208, 5.769], [3.389, 4.873, 10.11], [1.169, 6.147, 11.495], [9.804, 0.37, 7.003], [9.576, 7.448, 9.078], [4.896, 7.964, 5.045], [0.142, 5.61, 7.405], [4.504, 1.344, 7.768], [7.793, 0.527, 11.016], [7.176, 4.789, 16.778], [0.369, 1.413, 7.708], [4.37, 0.25, 5.346], [4.05, 5.867, 12.956], [9.456, 5.36, 5.049], [0.099, 6.994, 12.361], [3.315, 7.041, 8.351], [2.055, 10.06, 10.622], [6.238, 0.542, 11.364], [8.207, 6.273, 7.196], [3.06, 4.377, 6.104], [7.349, 2.369, 6.793], [8.49, 8.054, 18.609], [9.916, 5.267, 22.899], [6.419, 8.074, 22.954], [8.074, 1.147, 18.74], [1.169, 9.225, 22.523], [9.918, 0.017, 22.9], [8.166, 3.974, 22.528], [2.342, 6.035, 16.857], [1.168, 7.755, 21.133], [1.166, 5.231, 20.941], [2.916, 5.267, 22.894], [2.735, 6.623, 19.261], [6.7, 8.271, 14.62], [2.918, 1.391, 21.424], [7.834, 7.723, 16.79], [8.17, 9.224, 22.528], [6.414, 2.824, 22.955], [6.417, 1.388, 21.43], [1.167, 3.975, 22.523], [8.165, 2.504, 21.141], [7.689, 3.15, 18.579], [2.918, 6.641, 21.425], [8.23, 5.035, 18.667], [4.676, 10.48, 20.942], [6.143, 1.25, 19.332], [2.918, 8.077, 22.95], [4.673, 5.231, 20.943], [4.668, 3.975, 22.525], [7.083, 6.627, 19.098], [2.978, 9.254, 19.038], [2.644, 2.523, 17.649], [8.168, 7.754, 21.139], [0.478, 4.647, 11.604], [3.842, 9.027, 14.41], [8.167, 5.228, 20.944], [3.045, 10.297, 15.607], [1.179, 10.292, 18.81], [3.488, 7.676, 17.688], [4.67, 7.755, 21.136], [9.915, 1.389, 21.427], [1.429, 0.943, 17.208], [9.823, 6.499, 19.306], [4.144, 1.108, 16.97], [4.397, 3.752, 17.506], [8.167, 10.479, 20.945], [6.186, 2.996, 16.971], [6.417, 5.265, 22.902], [9.801, 5.047, 17.338], [7.541, 9.739, 18.307], [2.931, 1.276, 19.318], [1.166, 10.48, 20.94], [6.704, 6.462, 15.521], [9.921, 8.076, 22.951], [4.552, 0.054, 18.755], [4.671, 9.225, 22.525], [1.165, 2.504, 21.133], [1.133, 5.568, 18.548], [3.557, 1.3, 13.987], [7.223, 1.243, 16.838], [10.336, 8.975, 17.964], [6.419, 6.638, 21.428], [4.668, 2.506, 21.135], [9.917, 6.64, 21.426], [6.418, 0.015, 22.903], [2.919, 0.018, 22.893], [9.414, 2.837, 15.493], [2.916, 2.827, 22.949], [1.136, 10.346, 14.923], [3.811, 5.012, 15.923], [4.972, 9.173, 17.321], [9.918, 2.826, 22.952], [9.999, 1.069, 19.286], [7.207, 9.729, 16.141], [6.001, 0.138, 14.618], [9.162, 10.158, 15.742], [9.389, 4.58, 15.656], [5.591, 3.074, 15.096], [5.037, 5.973, 14.37], [0.296, 9.061, 16.063], [1.504, 3.729, 18.678], [10.056, 6.572, 13.989], [5.426, 9.085, 13.757], [4.952, 6.499, 16.811], [2.112, 8.805, 16.656], [5.336, 1.698, 14.06], [3.033, 4.859, 13.994], [1.583, 3.948, 14.366], [2.288, 3.454, 15.904], [1.235, 2.386, 13.587], [8.436, 5.794, 14.649], [10.102, 1.203, 14.697], [0.257, 5.01, 14.555], [10.354, 7.703, 15.193]]}, "structure_after_r2SCAN": {"cell_angstrom": [10.5, 10.5, 28.0], "elements": "Si Si Si O O O O O Si O O O O O O O O O Si O Si O O O Si O O O O O Si O Si O O Si Si O Si Si Si O O O Si O O O Si O O Si O Si Si O O O O O O O O Si O O O Si Si O Si Si Hf O O Hf Hf O Hf O O O O O O Hf O Hf O Hf Hf O O Hf Hf O O O O Hf O O Hf O O O O Hf Hf Hf O Hf O O O O O Hf O O O O O Hf O Hf Hf O Hf O O O Hf O Hf O O O O O Hf O O O Zr O O Al O O Al O Al Al O O Al O Al O O O Zr O O", "tags": "101000110010010110110100101010110101100011110110011011010001100101011000122122212221121222221212122211121121112211112121112121221111222221211121111111111111111111111", "positions_angstrom": [[4.778, 8.43, 11.064], [5.356, 6.507, 5.664], [5.422, 1.842, 8.975], [4.18, 5.397, 5.503], [1.628, 4.806, 5.432], [1.114, 8.47, 7.598], [5.03, 3.036, 9.938], [4.883, 4.708, 12.069], [8.049, 5.33, 5.876], [6.78, 2.412, 8.329], [9.389, 1.008, 12.888], [6.089, 2.103, 5.812], [2.906, 4.525, 7.727], [3.115, 2.738, 11.707], [0.042, 10.028, 5.799], [9.031, 2.997, 11.152], [4.867, 7.4, 12.308], [6.75, 5.894, 5.071], [2.659, 5.661, 8.919], [5.734, 9.572, 11.927], [1.043, 8.726, 6.006], [5.429, 7.97, 9.656], [2.514, 9.02, 5.447], [9.442, 9.755, 8.132], [0.79, 1.628, 9.241], [4.476, 9.098, 7.35], [3.385, 9.133, 10.71], [7.927, 3.803, 6.384], [1.977, 0.327, 12.039], [8.487, 1.21, 6.581], [10.095, 3.996, 10.434], [2.182, 0.821, 9.522], [0.017, 8.71, 8.756], [2.674, 6.378, 12.111], [3.513, 2.834, 5.79], [2.506, 1.676, 12.751], [9.128, 1.391, 11.36], [0.571, 7.324, 5.346], [4.574, 1.642, 6.163], [4.758, 7.742, 8.184], [4.12, 3.801, 10.988], [10.26, 0.951, 10.301], [5.511, 0.541, 9.924], [5.891, 1.705, 12.363], [0.358, 5.767, 5.784], [0.71, 3.208, 9.522], [0.86, 9.121, 10.094], [5.62, 6.753, 7.247], [9.351, 6.058, 8.31], [1.371, 6.24, 9.792], [9.186, 4.936, 9.468], [4.083, 9.208, 5.769], [3.39, 4.888, 10.094], [1.204, 6.166, 11.462], [9.804, 0.37, 7.003], [9.575, 7.45, 9.076], [4.896, 7.964, 5.045], [0.142, 5.61, 7.405], [4.504, 1.344, 7.768], [7.819, 0.54, 10.956], [7.356, 4.821, 16.662], [0.369, 1.413, 7.708], [4.37, 0.25, 5.346], [4.102, 5.903, 12.902], [9.456, 5.36, 5.049], [0.133, 7.024, 12.305], [3.315, 7.041, 8.351], [2.075, 10.077, 10.591], [6.272, 0.563, 11.339], [8.207, 6.273, 7.196], [3.06, 4.377, 6.104], [7.349, 2.369, 6.793], [8.633, 8.101, 18.521], [10.119, 5.319, 22.768], [6.622, 8.126, 22.824], [8.278, 1.198, 18.606], [1.372, 9.277, 22.392], [10.121, 0.069, 22.769], [8.37, 4.026, 22.397], [2.499, 6.09, 16.751], [1.371, 7.807, 21.002], [1.369, 5.282, 20.81], [3.12, 5.319, 22.764], [2.922, 6.67, 19.138], [6.795, 8.304, 14.536], [3.121, 1.443, 21.294], [7.939, 7.752, 16.715], [8.373, 9.276, 22.397], [6.618, 2.876, 22.824], [6.62, 1.44, 21.299], [1.37, 4.027, 22.392], [8.368, 2.555, 21.01], [7.891, 3.194, 18.46], [3.122, 6.693, 21.294], [8.402, 5.088, 18.575], [4.879, 10.532, 20.811], [6.329, 1.332, 19.192], [3.122, 8.129, 22.819], [4.876, 5.283, 20.812], [4.871, 4.027, 22.394], [7.232, 6.661, 19.016], [3.195, 9.298, 18.919], [2.801, 2.558, 17.565], [8.371, 7.806, 21.008], [0.52, 4.662, 11.586], [3.902, 9.006, 14.396], [8.37, 5.28, 20.814], [3.086, 10.354, 15.509], [1.37, 10.309, 18.687], [3.663, 7.712, 17.577], [4.873, 7.807, 21.006], [10.118, 1.441, 21.297], [1.575, 0.985, 17.092], [10.003, 6.562, 19.183], [4.241, 1.069, 16.847], [4.55, 3.754, 17.424], [8.37, 10.53, 20.814], [6.361, 3.037, 16.899], [6.62, 5.317, 22.771], [9.951, 5.093, 17.241], [7.708, 9.789, 18.243], [3.12, 1.319, 19.201], [1.369, 10.532, 20.81], [6.814, 6.504, 15.439], [10.124, 8.128, 22.82], [4.757, 0.089, 18.638], [4.874, 9.277, 22.395], [1.368, 2.556, 21.003], [1.304, 5.622, 18.436], [3.612, 1.326, 13.919], [7.343, 1.271, 16.727], [10.472, 9.023, 17.888], [6.622, 6.69, 21.298], [4.871, 2.557, 21.005], [10.12, 6.692, 21.296], [6.621, 0.067, 22.773], [3.122, 0.069, 22.763], [9.473, 2.868, 15.456], [3.119, 2.879, 22.818], [1.183, 10.363, 14.836], [3.949, 5.016, 15.833], [5.256, 9.172, 17.258], [10.121, 2.878, 22.821], [10.201, 1.107, 19.157], [7.239, 9.741, 16.102], [6.026, 0.15, 14.572], [9.245, 10.173, 15.718], [9.445, 4.611, 15.588], [5.671, 3.102, 15.046], [5.121, 6.004, 14.297], [0.383, 9.088, 15.992], [1.643, 3.779, 18.548], [10.138, 6.595, 13.94], [5.474, 9.089, 13.722], [5.108, 6.489, 16.735], [2.218, 8.864, 16.62], [5.396, 1.719, 14.026], [3.106, 4.891, 13.926], [1.66, 3.976, 14.316], [2.43, 3.472, 15.814], [1.278, 2.411, 13.552], [8.528, 5.83, 14.547], [10.135, 1.217, 14.663], [0.333, 5.026, 14.498], [10.491, 7.706, 15.144]]}, "run_times": ["melt and quench of 2 cells with the learned potential PET-MAD, 64 runs (165 atoms): 2,112 to 6,407 s each on 4 vCPUs (AMD EPYC, Intel Xeon).", "r²SCAN relaxation, 128 runs (165 atoms): 99 to 1,020 s each on 16 vCPUs (AMD EPYC, Intel Xeon).", "HSE06 single point, 3 runs (165 atoms): 383 to 416 s each on 16 vCPUs (AMD EPYC)."]}